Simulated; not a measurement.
{"material": "amorphous Ta₀.₆Ga₀.₄O₂.₁ on Si", "family": "amorphous insulators on silicon, germanium and other cubic channels", "design": {"channel": "Si", "host": "Ta", "guest": "Ga", "share": 0.4, "nitrogen": 0}, "what": "one periodic stack of amorphous Ta₀.₆Ga₀.₄O₂.₁ and Si(001), with two interfaces", "formula": "Ga15Ta23O96Si88", "method": "A stack is periodic, with two abrupt interfaces on Si(001), and has no native oxide, interlayer, hydrogen or fixed charge. The insulator has just enough extra anions to take the electrons of the faces' cut bonds. The insulator was melted and quenched between the faces by the learned potential PET-MAD, with every mass set to 25 u, under restraints that keep the channel whole, its back bonds free of anions, the anions apart and the film unpolarised. Then r²SCAN relaxed it for up to about eight steps at one k-point, with the channel's inner planes held, and lined up the two sides by the potentials at their atoms. The insulator's edges are medians over 6 cells of the glass alone, which PET-MAD quenched and r²SCAN relaxed. They are from PBE0 with 1/ε∞ of exact exchange, in one snapshot of PET-MAD's zero-point and 300 K vibrations. The channel's edges are HSE06's at r²SCAN's lattice, with the valence edge raised as spin–orbit coupling raises r²SCAN's. The code is our DFT code, but for the channel's lattice and spin–orbit shift and the glass's ε∞, which are VASP's.", "check_against_measurements": {"summary": "This method failed its check, against internal photoemission from one group on 12 channels and photoemission from seven groups on silicon. Between channels, a change in the insulator's conduction edge over the channel's valence edge was 0.68 eV off (root mean square), where 0.5 was allowed and predicting no change gives 0.70. A change of insulator was 0.69 eV off for electrons, against 0.64, and 0.87 for holes, against 0.92. Without silica, both were about twice as far off as predicting no change. Against internal photoemission, the conduction edges of insulators other than silica lay 0.5 eV too low on silicon, on average, and 0.5 eV too high on germanium. Barriers for holes were 0.7 eV too high on average, and Al₂O₃'s and HfO₂'s on silicon 0.9 to 2.3 eV too high. Nine of the alloy channels weren't compared, SiGe among them. The channel's gap, which the barrier for electrons subtracts, is unchecked, as are the density, the permittivity and the bonds.", "properties": {}}, "caveats": ["The potential feels no long-range field, and it sets where the ions near the interface end up, and so the interface's dipole. Melting eight pairs again in r²SCAN moved their mean barriers by up to 0.7 eV, and the standard errors leave that out.", "A stack has a gap if r²SCAN gives it over 0.3 eV at its one k-point. The others are averaged in, and the mean is unsound if they are the majority.", "By our own rule, a cell is partly crystallised if its cations' strongest Bragg peak is over half a perfect crystal's. Glassy ones have 0.15 to 0.4 of it, and some lie between.", "The hybrid's gaps of these glasses can miss those of real films by about 2 eV either way. Silica's is 9.9 eV against a measured 8.9 (Afanas'ev and Stesmans, 2000)."], "against_photoemission": "This very pair wasn't compared. In the check's Ta₂O₅ on Si, the barrier for holes is 0.53 eV above one group's measured value. This design may miss by another amount.", "this_stack": {"electron_barrier_ev": 0.669, "hole_barrier_ev": 4.271, "r2scan_gap_at_one_k_point_ev": 0.695}, "mean_of_all_stacks": {"electron_barrier_ev": 0.589, "hole_barrier_ev": 4.351, "percent_with_a_gap": 80.0}, "partly_crystallised": false, "strongest_bragg_peak_of_the_cations": 0.183, "mean_atom_of_the_channel_faces": {"bonds_to_insulator_anions": 2.0, "bonds_to_insulator_cations": 0.0, "bonds_along_the_face": 0.0, "share_with_under_four_bonds": 0.0}, "largest_force_left_ev_angstrom": 0.072, "quench_ps": 14.7, "structure_from_learned_potential": {"lattice_angstrom": [[10.88, 0.0, 0.0], [0.0, 10.88, 0.0], [0.0, 0.0, 31.384]], "sites_fractional": [["Si", 0.9822, 0.9846, 0.4323], ["Si", 0.2779, 0.2666, 0.4404], ["Si", 0.0126, 0.5206, 0.4405], ["Si", 0.2298, 0.7238, 0.4364], ["Si", 0.5044, 0.007, 0.4315], ["Si", 0.757, 0.2804, 0.4351], ["Si", 0.4685, 0.4816, 0.4279], ["Si", 0.772, 0.7785, 0.4357], ["Si", 0.1234, 0.3728, 0.3974], ["Si", 0.3734, 0.1296, 0.3907], ["Si", 0.1298, 0.8758, 0.3926], ["Si", 0.3636, 0.6242, 0.3873], ["Si", 0.6186, 0.3762, 0.3887], ["Si", 0.869, 0.1313, 0.3931], ["Si", 0.6246, 0.8733, 0.3903], ["Si", 0.875, 0.626, 0.3941], ["Si", 0.0007, 0.2517, 0.3498], ["Si", 0.2506, 0.001, 0.3479], ["Si", 0.0004, 0.7503, 0.3486], ["Si", 0.2407, 0.4936, 0.3472], ["Si", 0.4992, 0.248, 0.346], ["Si", 0.7491, 0.0022, 0.3477], ["Si", 0.4985, 0.7484, 0.3473], ["Si", 0.7507, 0.503, 0.3482], ["Si", 0.125, 0.125, 0.3033], ["Si", 0.375, 0.375, 0.3033], ["Si", 0.125, 0.625, 0.3033], ["Si", 0.375, 0.875, 0.3033], ["Si", 0.625, 0.125, 0.3033], ["Si", 0.875, 0.375, 0.3033], ["Si", 0.625, 0.625, 0.3033], ["Si", 0.875, 0.875, 0.3033], ["Si", 0.0, 0.0, 0.26], ["Si", 0.25, 0.25, 0.26], ["Si", 0.0, 0.5, 0.26], ["Si", 0.25, 0.75, 0.26], ["Si", 0.5, 0.0, 0.26], ["Si", 0.75, 0.25, 0.26], ["Si", 0.5, 0.5, 0.26], ["Si", 0.75, 0.75, 0.26], ["Si", 0.125, 0.375, 0.2167], ["Si", 0.375, 0.125, 0.2167], ["Si", 0.125, 0.875, 0.2167], ["Si", 0.375, 0.625, 0.2167], ["Si", 0.625, 0.375, 0.2167], ["Si", 0.875, 0.125, 0.2167], ["Si", 0.625, 0.875, 0.2167], ["Si", 0.875, 0.625, 0.2167], ["Si", 0.0, 0.25, 0.1733], ["Si", 0.25, 0.0, 0.1733], ["Si", 0.0, 0.75, 0.1733], ["Si", 0.25, 0.5, 0.1733], ["Si", 0.5, 0.25, 0.1733], ["Si", 0.75, 0.0, 0.1733], ["Si", 0.5, 0.75, 0.1733], ["Si", 0.75, 0.5, 0.1733], ["Si", 0.125, 0.125, 0.13], ["Si", 0.375, 0.375, 0.13], ["Si", 0.125, 0.625, 0.13], ["Si", 0.375, 0.875, 0.13], ["Si", 0.625, 0.125, 0.13], ["Si", 0.875, 0.375, 0.13], ["Si", 0.625, 0.625, 0.13], ["Si", 0.875, 0.875, 0.13], ["Si", 0.0002, 0.9978, 0.0869], ["Si", 0.2483, 0.2538, 0.0865], ["Si", 0.9976, 0.4991, 0.0858], ["Si", 0.2553, 0.7476, 0.0865], ["Si", 0.4974, 0.9987, 0.0878], ["Si", 0.7504, 0.2526, 0.0866], ["Si", 0.4984, 0.498, 0.0861], ["Si", 0.7538, 0.7486, 0.0871], ["Si", 0.1211, 0.3746, 0.0415], ["Si", 0.3727, 0.1246, 0.0454], ["Si", 0.1311, 0.8746, 0.0449], ["Si", 0.3755, 0.6202, 0.0412], ["Si", 0.6247, 0.3759, 0.0427], ["Si", 0.8734, 0.1233, 0.0446], ["Si", 0.6241, 0.8721, 0.0465], ["Si", 0.875, 0.6249, 0.0416], ["Si", 0.0136, 0.2254, 0.0004], ["Si", 0.2281, 0.0238, 0.0017], ["Si", 0.0257, 0.7343, 0.0023], ["Si", 0.2257, 0.5191, 0.9982], ["Si", 0.5196, 0.2236, 0.0034], ["Si", 0.7265, 0.016, 0.0042], ["Si", 0.523, 0.7317, 0.0021], ["Si", 0.7256, 0.5223, 0.999], ["O", 0.9073, 0.1633, 0.6115], ["O", 0.5945, 0.876, 0.6493], ["O", 0.9942, 0.3815, 0.66], ["O", 0.9789, 0.8106, 0.9616], ["O", 0.478, 0.9735, 0.7298], ["O", 0.0189, 0.0004, 0.9036], ["O", 0.6281, 0.632, 0.9874], ["O", 0.4118, 0.6696, 0.7317], ["O", 0.7179, 0.0399, 0.7449], ["O", 0.5712, 0.9587, 0.5355], ["O", 0.582, 0.9975, 0.824], ["O", 0.8609, 0.386, 0.4468], ["Ta", 0.8889, 0.896, 0.9171], ["O", 0.3241, 0.9738, 0.5545], ["O", 0.5291, 0.7294, 0.5325], ["O", 0.2854, 0.4422, 0.8714], ["O", 0.9954, 0.4863, 0.9041], ["Ta", 0.4964, 0.3116, 0.5782], ["O", 0.2933, 0.9203, 0.8713], ["Ta", 0.6464, 0.0998, 0.8694], ["Ga", 0.6798, 0.8284, 0.5311], ["O", 0.9814, 0.5098, 0.4931], ["O", 0.5389, 0.2395, 0.7492], ["Ta", 0.0345, 0.7548, 0.7738], ["O", 0.8635, 0.744, 0.8908], ["O", 0.0961, 0.4201, 0.8191], ["O", 0.3274, 0.2421, 0.5906], ["Ta", 0.5834, 0.3193, 0.6899], ["Ta", 0.8723, 0.3271, 0.6238], ["Ta", 0.2343, 0.5188, 0.8172], ["O", 0.1285, 0.1182, 0.6491], ["Ta", 0.3964, 0.8424, 0.5192], ["Ta", 0.3574, 0.7658, 0.8386], ["O", 0.9433, 0.5796, 0.7302], ["O", 0.9593, 0.0758, 0.6958], ["Ga", 0.0852, 0.145, 0.8862], ["O", 0.1277, 0.1159, 0.5587], ["O", 0.1141, 0.8774, 0.8036], ["O", 0.2899, 0.9809, 0.957], ["O", 0.6693, 0.4522, 0.7268], ["O", 0.9685, 0.6544, 0.8165], ["Ta", 0.7398, 0.7964, 0.638], ["O", 0.8697, 0.8954, 0.6557], ["O", 0.9532, 0.2542, 0.8652], ["O", 0.5227, 0.5708, 0.4635], ["O", 0.3239, 0.3904, 0.7819], ["O", 0.3127, 0.7522, 0.6564], ["O", 0.5748, 0.154, 0.6724], ["Ga", 0.452, 0.2877, 0.8061], ["O", 0.9503, 0.2713, 0.9556], ["O", 0.3666, 0.0102, 0.641], ["O", 0.4818, 0.4586, 0.5517], ["Ga", 0.2871, 0.1441, 0.5373], ["O", 0.7379, 0.3397, 0.66], ["O", 0.7308, 0.7516, 0.4842], ["Ta", 0.4135, 0.3662, 0.9109], ["Ta", 0.2404, 0.0189, 0.798], ["O", 0.427, 0.9326, 0.4681], ["O", 0.6722, 0.2095, 0.8213], ["O", 0.6242, 0.1206, 0.9918], ["O", 0.5015, 0.3594, 0.637], ["O", 0.4537, 0.2707, 0.9605], ["O", 0.1329, 0.7862, 0.7182], ["Ta", 0.2832, 0.8677, 0.6112], ["O", 0.5996, 0.0934, 0.4591], ["Ga", 0.909, 0.5975, 0.8664], ["O", 0.0779, 0.3072, 0.7418], ["Ga", 0.5098, 0.001, 0.6741], ["O", 0.7226, 0.5124, 0.5213], ["O", 0.8793, 0.881, 0.4421], ["O", 0.9026, 0.8464, 0.7537], ["O", 0.4639, 0.8098, 0.9634], ["O", 0.8766, 0.4252, 0.5767], ["O", 0.6629, 0.6566, 0.7609], ["Ga", 0.2866, 0.1666, 0.6396], ["O", 0.4626, 0.1876, 0.5314], ["O", 0.0276, 0.0272, 0.48], ["O", 0.9373, 0.253, 0.5233], ["Ta", 0.566, 0.0681, 0.7682], ["Ta", 0.8528, 0.4076, 0.5118], ["Ga", 0.7771, 0.5855, 0.7219], ["Ta", 0.2564, 0.675, 0.7076], ["O", 0.1462, 0.1382, 0.8302], ["O", 0.9436, 0.1181, 0.7828], ["O", 0.8597, 0.3636, 0.7885], ["O", 0.1827, 0.2519, 0.9141], ["O", 0.1853, 0.6226, 0.7692], ["O", 0.7487, 0.7714, 0.5804], ["O", 0.3877, 0.1246, 0.7973], ["Ta", 0.5279, 0.5554, 0.7598], ["O", 0.6555, 0.2431, 0.5701], ["O", 0.3151, 0.7534, 0.5696], ["O", 0.2201, 0.6676, 0.853], ["O", 0.5643, 0.4315, 0.8045], ["O", 0.5217, 0.4816, 0.9136], ["O", 0.4742, 0.7798, 0.882], ["Ta", 0.8474, 0.3517, 0.9133], ["O", 0.4701, 0.2622, 0.8655], ["O", 0.7906, 0.4635, 0.8651], ["O", 0.7792, 0.4545, 0.9564], ["O", 0.7906, 0.0521, 0.5244], ["Ga", 0.8813, 0.0102, 0.7428], ["Ga", 0.2994, 0.3774, 0.7222], ["Ta", 0.9933, 0.2689, 0.803], ["O", 0.2636, 0.4601, 0.9518], ["O", 0.7808, 0.9527, 0.9615], ["Ga", 0.0332, 0.451, 0.7112], ["O", 0.3793, 0.3764, 0.4496], ["O", 0.1852, 0.0558, 0.7453], ["O", 0.1243, 0.6272, 0.9881], ["Ga", 0.5674, 0.5674, 0.5175], ["O", 0.1211, 0.8878, 0.6234], ["O", 0.7153, 0.2731, 0.4874], ["Ga", 0.1464, 0.4138, 0.9084], ["Ta", 0.4083, 0.9152, 0.9176], ["O", 0.7229, 0.2376, 0.9051], ["O", 0.1994, 0.5052, 0.6983], ["O", 0.1159, 0.1189, 0.9909], ["Ga", 0.7177, 0.3739, 0.8195], ["O", 0.4547, 0.4402, 0.7135], ["O", 0.2782, 0.2373, 0.6932], ["O", 0.4153, 0.6143, 0.8097], ["O", 0.9465, 0.9617, 0.5763], ["O", 0.3517, 0.8744, 0.7928], ["Ga", 0.1087, 0.1617, 0.7079], ["Ta", 0.6363, 0.1252, 0.5182], ["Ta", 0.9885, 0.0108, 0.6319], ["O", 0.7484, 0.6525, 0.6687], ["O", 0.1226, 0.6255, 0.4455], ["Ta", 0.9753, 0.0881, 0.5328], ["O", 0.5228, 0.0382, 0.9098], ["O", 0.2426, 0.202, 0.4847], ["O", 0.7758, 0.9958, 0.8797], ["O", 0.2838, 0.7567, 0.4844]]}, "structure_after_r2scan": {"lattice_angstrom": [[10.88, 0.0, 0.0], [0.0, 10.88, 0.0], [0.0, 0.0, 31.384]], "sites_fractional": [["Si", 0.9835, 0.9785, 0.4291], ["Si", 0.2765, 0.2656, 0.4373], ["Si", 0.0208, 0.523, 0.4368], ["Si", 0.2359, 0.7249, 0.4356], ["Si", 0.5015, 0.0036, 0.4283], ["Si", 0.7573, 0.2739, 0.4315], ["Si", 0.4711, 0.4779, 0.4273], ["Si", 0.7707, 0.7748, 0.433], ["Si", 0.1248, 0.3723, 0.3957], ["Si", 0.3718, 0.1284, 0.3891], ["Si", 0.1341, 0.8734, 0.3916], ["Si", 0.3677, 0.6229, 0.3876], ["Si", 0.6184, 0.3735, 0.3875], ["Si", 0.8714, 0.1273, 0.3916], ["Si", 0.6243, 0.8708, 0.3888], ["Si", 0.8749, 0.623, 0.3931], ["Si", 0.0007, 0.2517, 0.3487], ["Si", 0.2502, 0.0001, 0.3466], ["Si", 0.0007, 0.7493, 0.348], ["Si", 0.2429, 0.4947, 0.3467], ["Si", 0.4983, 0.2471, 0.345], ["Si", 0.7489, 0.0006, 0.3467], ["Si", 0.4978, 0.7473, 0.3463], ["Si", 0.7506, 0.5011, 0.3474], ["Si", 0.125, 0.125, 0.3033], ["Si", 0.375, 0.375, 0.3033], ["Si", 0.125, 0.625, 0.3033], ["Si", 0.375, 0.875, 0.3033], ["Si", 0.625, 0.125, 0.3033], ["Si", 0.875, 0.375, 0.3033], ["Si", 0.625, 0.625, 0.3033], ["Si", 0.875, 0.875, 0.3033], ["Si", 0.0, 0.0, 0.26], ["Si", 0.25, 0.25, 0.26], ["Si", 0.0, 0.5, 0.26], ["Si", 0.25, 0.75, 0.26], ["Si", 0.5, 0.0, 0.26], ["Si", 0.75, 0.25, 0.26], ["Si", 0.5, 0.5, 0.26], ["Si", 0.75, 0.75, 0.26], ["Si", 0.125, 0.375, 0.2167], ["Si", 0.375, 0.125, 0.2167], ["Si", 0.125, 0.875, 0.2167], ["Si", 0.375, 0.625, 0.2167], ["Si", 0.625, 0.375, 0.2167], ["Si", 0.875, 0.125, 0.2167], ["Si", 0.625, 0.875, 0.2167], ["Si", 0.875, 0.625, 0.2167], ["Si", 0.0, 0.25, 0.1733], ["Si", 0.25, 0.0, 0.1733], ["Si", 0.0, 0.75, 0.1733], ["Si", 0.25, 0.5, 0.1733], ["Si", 0.5, 0.25, 0.1733], ["Si", 0.75, 0.0, 0.1733], ["Si", 0.5, 0.75, 0.1733], ["Si", 0.75, 0.5, 0.1733], ["Si", 0.125, 0.125, 0.13], ["Si", 0.375, 0.375, 0.13], ["Si", 0.125, 0.625, 0.13], ["Si", 0.375, 0.875, 0.13], ["Si", 0.625, 0.125, 0.13], ["Si", 0.875, 0.375, 0.13], ["Si", 0.625, 0.625, 0.13], ["Si", 0.875, 0.875, 0.13], ["Si", 0.001, 0.9981, 0.0865], ["Si", 0.2496, 0.2528, 0.0861], ["Si", 0.998, 0.4991, 0.0854], ["Si", 0.2552, 0.7488, 0.0863], ["Si", 0.4977, 0.9987, 0.0872], ["Si", 0.7513, 0.2526, 0.0864], ["Si", 0.499, 0.4984, 0.0859], ["Si", 0.7541, 0.7489, 0.0867], ["Si", 0.1237, 0.3759, 0.0409], ["Si", 0.3751, 0.1259, 0.0438], ["Si", 0.133, 0.8766, 0.0438], ["Si", 0.3783, 0.6242, 0.0409], ["Si", 0.6265, 0.3772, 0.0421], ["Si", 0.8755, 0.1248, 0.0437], ["Si", 0.6267, 0.8744, 0.0456], ["Si", 0.8768, 0.6267, 0.0407], ["Si", 0.0174, 0.2264, 0.9997], ["Si", 0.2299, 0.026, 0.0003], ["Si", 0.0291, 0.7351, 0.0017], ["Si", 0.2285, 0.5233, 0.999], ["Si", 0.5238, 0.2254, 0.0024], ["Si", 0.7291, 0.0185, 0.0032], ["Si", 0.5266, 0.7342, 0.0014], ["Si", 0.7263, 0.5251, 0.9988], ["O", 0.9118, 0.1779, 0.6172], ["O", 0.6116, 0.8883, 0.6464], ["O", 0.9879, 0.4064, 0.6602], ["O", 0.9853, 0.8107, 0.9597], ["O", 0.4959, 0.9879, 0.7263], ["O", 0.0241, 0.0053, 0.9019], ["O", 0.6296, 0.6339, 0.9849], ["O", 0.4206, 0.6751, 0.7296], ["O", 0.7348, 0.0498, 0.7456], ["O", 0.5637, 0.9608, 0.532], ["O", 0.5932, 0.001, 0.822], ["O", 0.8606, 0.3792, 0.4432], ["Ta", 0.8965, 0.8995, 0.917], ["O", 0.3245, 0.9809, 0.5519], ["O", 0.536, 0.7331, 0.5294], ["O", 0.2862, 0.4543, 0.8713], ["O", 0.9996, 0.4907, 0.9029], ["Ta", 0.4974, 0.3065, 0.575], ["O", 0.3071, 0.9293, 0.8677], ["Ta", 0.6532, 0.1013, 0.8685], ["Ga", 0.701, 0.8539, 0.5267], ["O", 0.9887, 0.5001, 0.4886], ["O", 0.5472, 0.2472, 0.7446], ["Ta", 0.0451, 0.7612, 0.7738], ["O", 0.8658, 0.7519, 0.8882], ["O", 0.1101, 0.4246, 0.8144], ["O", 0.3212, 0.2467, 0.5835], ["Ta", 0.5942, 0.3237, 0.6868], ["Ta", 0.8764, 0.3437, 0.6221], ["Ta", 0.2469, 0.5261, 0.8163], ["O", 0.1446, 0.1336, 0.647], ["Ta", 0.4045, 0.8433, 0.5179], ["Ta", 0.3728, 0.774, 0.8361], ["O", 0.9522, 0.5876, 0.7304], ["O", 0.9812, 0.0752, 0.6956], ["Ga", 0.0922, 0.1504, 0.8861], ["O", 0.12, 0.1131, 0.5555], ["O", 0.1264, 0.8853, 0.8019], ["O", 0.2925, 0.9848, 0.9547], ["O", 0.6839, 0.4546, 0.722], ["O", 0.9818, 0.6586, 0.8168], ["Ta", 0.7558, 0.8071, 0.6346], ["O", 0.8849, 0.9044, 0.6544], ["O", 0.9636, 0.2605, 0.8637], ["O", 0.5268, 0.5616, 0.4641], ["O", 0.3406, 0.4036, 0.7796], ["O", 0.3176, 0.772, 0.6574], ["O", 0.6246, 0.1585, 0.6726], ["Ga", 0.4676, 0.2955, 0.8055], ["O", 0.9541, 0.2736, 0.9541], ["O", 0.3889, 0.0318, 0.6378], ["O", 0.5008, 0.4616, 0.5545], ["Ga", 0.2798, 0.1447, 0.5341], ["O", 0.7229, 0.372, 0.6467], ["O", 0.7302, 0.7526, 0.4822], ["Ta", 0.4171, 0.378, 0.9118], ["Ta", 0.2561, 0.0264, 0.7983], ["O", 0.4243, 0.9298, 0.4647], ["O", 0.6617, 0.2173, 0.8183], ["O", 0.6276, 0.1225, 0.9886], ["O", 0.4803, 0.3185, 0.6372], ["O", 0.461, 0.2753, 0.9587], ["O", 0.1366, 0.7932, 0.7175], ["Ta", 0.2981, 0.8869, 0.6108], ["O", 0.5955, 0.0936, 0.4554], ["Ga", 0.9138, 0.6048, 0.8658], ["O", 0.0856, 0.3127, 0.7396], ["Ga", 0.534, 0.0172, 0.6711], ["O", 0.7316, 0.5075, 0.5181], ["O", 0.8793, 0.8764, 0.4381], ["O", 0.9115, 0.8503, 0.7535], ["O", 0.4705, 0.8142, 0.9619], ["O", 0.8975, 0.4196, 0.5711], ["O", 0.6714, 0.6622, 0.7553], ["Ga", 0.3046, 0.1892, 0.6379], ["O", 0.4633, 0.1926, 0.5263], ["O", 0.0287, 0.0132, 0.478], ["O", 0.9245, 0.2368, 0.5194], ["Ta", 0.581, 0.0782, 0.7668], ["Ta", 0.858, 0.4012, 0.5071], ["Ga", 0.7883, 0.592, 0.7175], ["Ta", 0.2632, 0.6855, 0.7066], ["O", 0.1582, 0.1429, 0.8304], ["O", 0.96, 0.1224, 0.7815], ["O", 0.8674, 0.3614, 0.788], ["O", 0.1885, 0.2598, 0.9129], ["O", 0.1957, 0.6311, 0.7681], ["O", 0.7556, 0.7841, 0.5769], ["O", 0.4021, 0.1338, 0.7962], ["Ta", 0.5379, 0.5609, 0.7565], ["O", 0.6541, 0.233, 0.5668], ["O", 0.3338, 0.7659, 0.5724], ["O", 0.2342, 0.679, 0.8501], ["O", 0.5785, 0.4398, 0.801], ["O", 0.526, 0.4927, 0.9126], ["O", 0.4851, 0.7883, 0.8804], ["Ta", 0.8537, 0.3594, 0.9131], ["O", 0.4663, 0.2796, 0.8644], ["O", 0.7984, 0.4701, 0.8634], ["O", 0.7797, 0.4583, 0.955], ["O", 0.7811, 0.0218, 0.5186], ["Ga", 0.897, 0.014, 0.7422], ["Ga", 0.3123, 0.3899, 0.7205], ["Ta", 0.0055, 0.2733, 0.8026], ["O", 0.27, 0.4661, 0.9519], ["O", 0.7851, 0.9562, 0.9599], ["Ga", 0.0437, 0.4597, 0.7117], ["O", 0.3784, 0.3734, 0.4476], ["O", 0.2029, 0.0646, 0.7454], ["O", 0.1268, 0.6288, 0.9854], ["Ga", 0.5793, 0.5734, 0.5171], ["O", 0.1327, 0.9051, 0.6191], ["O", 0.716, 0.2656, 0.4841], ["Ga", 0.1515, 0.4213, 0.9097], ["Ta", 0.4151, 0.9206, 0.9171], ["O", 0.7307, 0.2461, 0.899], ["O", 0.2089, 0.5147, 0.6962], ["O", 0.1182, 0.1204, 0.9872], ["Ga", 0.7269, 0.3773, 0.8193], ["O", 0.4675, 0.4501, 0.7088], ["O", 0.2886, 0.2487, 0.6928], ["O", 0.4284, 0.6212, 0.8072], ["O", 0.9354, 0.9738, 0.5781], ["O", 0.3654, 0.882, 0.7896], ["Ga", 0.1269, 0.1677, 0.7071], ["Ta", 0.6316, 0.1241, 0.5141], ["Ta", 0.0012, 0.0253, 0.6315], ["O", 0.7653, 0.6611, 0.6646], ["O", 0.126, 0.6289, 0.4444], ["Ta", 0.971, 0.077, 0.5295], ["O", 0.5303, 0.044, 0.9081], ["O", 0.2361, 0.2014, 0.4817], ["O", 0.7839, 0.0023, 0.8777], ["O", 0.2894, 0.7542, 0.4843]]}, "definitions": "The barrier for holes is the channel's valence edge less the insulator's, and that for electrons is the insulator's conduction edge less the channel's. By our own rule, the glass's valence edge passes over one filled level for every 20 anions, which in oxides usually puts it 0.2 to 0.7 eV under the highest, and with nitrogen can put it further. Its conduction edge passes over up to as many empty levels that are spread over fewer than ten atoms.", "run_times": ["r²SCAN and HSE06 on the channel's crystal in our DFT code (8 atoms): 26 s on 16 vCPUs (Intel Xeon).", "melt, quench and vibrations of the glass with PET-MAD, 6 runs (105 atoms): 2,636 to 2,889 s each on 4 vCPUs (AMD EPYC).", "r²SCAN relaxation of the glass in our DFT code, 6 runs (105 atoms): 192 to 932 s each on 16 vCPUs (AMD EPYC, Intel Xeon).", "levels of the glass in our DFT code, once with HSE06 and twice with dielectric-dependent PBE0, 6 runs (105 atoms): 303 to 545 s each on 16 vCPUs (AMD EPYC, Intel Xeon).", "melt and quench of the insulator on the channel with PET-MAD, 10 runs (222 atoms): 634 to 1,440 s each on 16 vCPUs (AMD EPYC, Intel Xeon).", "r²SCAN relaxation of the stack in our DFT code, 10 runs (222 atoms): 136 to 588 s each on 16 vCPUs (AMD EPYC, Intel Xeon)."]}